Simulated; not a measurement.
{"formula": "La2SiO4Se", "space_group": "Pbcm", "property": "dielectric response", "method": {"name": "r²SCAN perturbation theory, at 0 K", "program": "dft", "known_error": "In our tests against measurements, in r²SCAN, electronic permittivities of main-group and closed-shell compounds were typically 4% too high (65 crystals), and static ones from 20 to 40 were 16% off (20, mostly measured at room temperature)."}, "notes": ["The indices and the reflectance, at normal incidence, hold well below the gap and above the vibrations, and the polarisability is by Clausius and Mossotti's relation. A single permittivity is a mean over directions, and the single index and the reflectance follow from the mean electronic permittivity. The principal indices are listed lowest first, and the birefringence is their spread.", "Tensors have x along a and y in the plane of a and b, and a Born tensor is that of the atom at its site's listed position, with a row for each direction of the field. An element's sites are numbered in the structure's order.", "The listed frequencies are harmonic, at Γ and transverse, with each degenerate set given once. Stability away from Γ wasn't calculated.", "The remaining notes are on the crystal's structure and ground state.", "The gap in r²SCAN is typically 20 to 30% too narrow, by our tests."], "values": {"static_permittivity": 25.4, "electronic_permittivity": 4.85, "ionic_permittivity": 20.5, "refractive_index": 2.2, "principal_refractive_indices": [2.194, 2.206, 2.21], "birefringence": 0.016, "reflectance_below_the_gap": 0.141, "electronic_polarisability_Å3_per_formula_unit": 17.4, "static_permittivity_tensor": [[16.1, 0, 0], [0, 27.8, 0], [0, 0, 32.2]], "electronic_permittivity_tensor": [[4.88, 0, 0], [0, 4.81, 0], [0, 0, 4.87]], "born_charges_e": [{"site": "La1", "mean": 4.3, "tensor": [[4.26, 0, 0], [0, 4.27, 0.02], [0, 0.19, 4.36]]}, {"site": "La2", "mean": 4.21, "tensor": [[4.37, -0.17, 0], [-0.09, 4.25, 0], [0, 0, 4.0]]}, {"site": "Si", "mean": 3.34, "tensor": [[3.76, 0, 0], [0, 2.7, -0.07], [0, -0.25, 3.57]]}, {"site": "O1", "mean": -2.35, "tensor": [[-2.24, -0.27, -0.13], [-0.31, -2.53, 0.24], [-0.14, 0.22, -2.28]]}, {"site": "O2", "mean": -2.4, "tensor": [[-2.72, -0.46, -0.01], [-0.27, -1.96, 0.13], [-0.06, 0.07, -2.53]]}, {"site": "Se", "mean": -2.35, "tensor": [[-2.47, 0.28, 0], [0.3, -2.25, 0], [0, 0, -2.32]]}], "infrared_active_frequencies_cm-1": [37, 46, 96, 96, 101, 112, 119, 130, 131, 137, 151, 178, 180, 194, 243, 246, 257, 258, 263, 291, 335, 340, 382, 425, 440, 511, 517, 518, 541, 821, 827, 844, 903, 915, 948], "permittivity_that_each_adds": [5.13, 5.03, 0.01, 0.03, 1.26, 2.19, 0.0, 0.15, 0.24, 0.37, 0.75, 0.11, 0.04, 1.64, 1.03, 0.15, 0.0, 0.06, 1.21, 0.06, 0.01, 0.0, 0.0, 0.11, 0.15, 0.05, 0.13, 0.12, 0.03, 0.08, 0.01, 0.13, 0.08, 0.16, 0.02], "other_optical_frequencies_cm-1": [57, 58, 61, 75, 87, 89, 102, 104, 106, 111, 117, 119, 124, 127, 131, 139, 140, 150, 153, 168, 187, 198, 206, 216, 233, 237, 242, 248, 258, 267, 274, 288, 290, 290, 308, 349, 351, 360, 445, 455, 461, 465, 486, 510, 539, 539, 542, 569, 819, 826, 828, 834, 852, 899, 906, 908, 909, 911], "highest_polar_longitudinal_frequency_cm-1": 966}, "structure": {"cell": {"a": 6.303, "b": 7.346, "c": 11.221}, "sites": [["La", "4c", 0.1067, 0.25, 0], ["La", "4d", 0.3754, 0.5381, 0.25], ["Si", "4c", 0.6114, 0.25, 0], ["O", "8e", 0.2341, 0.5789, 0.0325], ["O", "8e", 0.4529, 0.2313, 0.6154], ["Se", "4d", 0.0803, 0.8989, 0.25]], "relaxed_in": "r²SCAN", "starting_structure": "a calculated one from the Materials Project"}, "ground_state": {"method": "r²SCAN", "program": "dft", "energy_above_hull_meV_per_atom": 0, "magnetic_order": "none"}, "notes_on_the_results": {"notes": ["Of the 20.5 that the ions add to the mean permittivity, 5.13 comes from the vibration at 37 cm⁻¹ (kinetic energy 83% La), 5.03 from that at 46 cm⁻¹ (57% Se and 42% La) and 2.19 from that at 112 cm⁻¹ (55% La and 39% Se). The polar vibrations' mean frequency, weighted by what each adds and taken over inverse squares, is 56 cm⁻¹.", "The lowest optical vibration's kinetic energy is 83% La, and the highest one's 53% O and 47% Si.", "The structure's symmetry forbids piezoelectricity."]}, "run_times": {"this_property": ["r²SCAN DFPT Γ-point phonons, permittivity and Born charges with their ground state (32 atoms, 36 k-points, further k-points of its own for the field's response): 3.6 min on 16 vCPUs (AMD EPYC)."]}}